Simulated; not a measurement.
{"title": "A matched pair for the selective deposition of HfO₂: Hf(OtBu)₄, with no inhibitor, on Cu(111) and on fluorinated Si₃N₄", "precursor": "Hf(OtBu)₄ [tetrakis(tert-butoxo)hafnium]", "series": ["Selective deposition: each precursor, with no inhibitor, on two surfaces. The first is bare Cu(111), and the second is amorphous Si₃N₄ with 4.3 F and 4.3 NH per nm²", "Selective deposition: Hf(OtBu)₄ [tetrakis(tert-butoxo)hafnium], with no inhibitor, on two surfaces. The first is bare Cu(111), and the second is each member in turn"], "method": "Plane-wave PAW DFT, on periodic slabs. Learned potentials quenched any glass and proposed the poses and paths, and r²SCAN+rVV10 refined the lowest, so it gives the structures, bond lengths and charges. The other functionals' energies are single points on those structures, with hybrids only where the slab has a gap. A lower pose or path may exist, and only a few sorts of first reaction were searched.", "known_errors": "Such calculations failed our test of whether they predict a measured selectivity. A kinetic rule, which we fixed beforehand, turned their energies into a call of growth on one surface, on the other, or with no selectivity. It was right for 22 of 50 published cases (44%), where always saying “no selectivity” is right for 25. Of the 25 selective cases it got 6 and had 3 backwards, and it called 9 of the other 25 selective. Where all the functionals agreed it was right for 19 of 38. On 24 further cases it got 11, as does that same guess. This tests the slabs, the energies and that rule together, and says nothing of any one energy's accuracy. The simpler comparisons of rates that are given here weren't tested themselves, and neither they nor the methods' agreement should be read as a forecast of whether or where a film grows. Each surface is one small, ideal patch, which is taken to stay as it is. A rate is that of the most reactive site that was found, however scarce, so a face with few such sites can seem as reactive as one with many. Steps, grain boundaries, dirt, later reactions, the precursor's decomposition in the gas and the growth of nuclei are left out, so a ratio of first steps' rates isn't a film's selectivity. This method's transition states missed our check against measurements: r²SCAN+rVV10 put 18 of 19, mostly of small molecules on silicon and metals, lower against the gas than experiments do, and was off by 0.38 eV on average (76% of their mean size, or 3.7 decades in a rate at 250 °C), and rev-vdW-DF2 by 0.30 eV (59%). A second check judged r²SCAN+rVV10's mean errors by pass marks that we fixed beforehand. Its measurements are mostly of small molecules, and its desorptions mostly of weakly bound ones, near 200 K. The 55 free-energy barriers to desorption from metals were 22% off, mostly too high, which passes, but is no better than guessing one value for all (rev-vdW-DF2 was 30% off, mostly too low, and misses). Without Au and Ag r²SCAN+rVV10's error is 32%, which would miss. The 31 on bare oxides and graphite were 18% off, which passes (rev-vdW-DF2 was 29% off, and misses). The 20 prefactors of desorption were 1.5 decades off, mostly too high, which only just passes, but is no better than guessing one value for all. The 16 free-energy barriers to a first reaction on metals were 26% off, mostly too low, which misses (rev-vdW-DF2 was 26% off, mostly too low, and misses). The 14 free-energy barriers to a layer's decomposition on metals were 51% off, mostly too high, which misses, and is no better than guessing one value for all (rev-vdW-DF2 was 50% off, and misses). The worst was four times too high, in a perfect layer that left its fragments no free site, and 3 more layers gave no value. The 10 chances that a precursor reacts at a collision were 4.2 decades off, too high in 8, which misses, and is no better than guessing one value for all (rev-vdW-DF2 was 4.0 decades off, too high in 8, and misses). About half of those references are our estimates from the dose that saturates a face, whereas the calculation is for its best site. The 12 chances that H₂ or CH₄ reacts at a collision with a metal were 1.6 decades off, too high in 12, which passes (rev-vdW-DF2 was 1.0 decades off, too high in 10, and passes). The 43 full layers' densities were 27% off, which misses. On metals the outcome was right for 42 of 43 molecules that react on heating, and 18 of 27 that leave whole, which misses. Another 5 of its slowest cases hadn't ended. No rate was checked for a precursor of Mo, Ru or Hf, on a native oxide, or for any precursor on a layer. The fluorinated Si₃N₄ slab isn't in its lowest form. The values here count from the slab as it was prepared, unless they say otherwise.", "definitions": "Energies are electronic ones, in eV, with no zero-point term. A binding energy, a top and a reaction energy count from the surface and the molecule apart, and are negative where they lie lower. A reaction's top is its highest saddle, or what stands in for one, and its products may lie higher still. Its barrier is that top above the whole molecule's bound state, as it's given. No barrier was searched between that state and the gas or a path's start, so the desorption barrier is taken as the binding's size. A reaction's values are those of the site where its path was followed, and its product may lie lower at another. A table of the fastest reaction's rates takes each method's own fastest at each temperature. A star marks what is bound to the surface, and ·H a molecule or ligand that has taken up a hydrogen.", "rates": {"about": "Rates are by transition-state theory, from each named method's energies on r²SCAN+rVV10's structures, with a value for each temperature. The spread is the range of the methods' logarithms. rev-vdW-DF2 and optB88-vdW are close kin, so their agreement shows little. Gases are ideal, with their translation, rigid rotation, symmetry number and spin. Calculated vibrations are r²SCAN+rVV10's harmonic ones, of the whole molecule and of the surface's light atoms that it engages. A small imaginary one counts as real, and any under 50 cm⁻¹ is raised to that. Estimated vibrations come from a rule of ours, which turns a gas's rigid motions into soft vibrations and is fitted to calculated ones, so their prefactors are only typical ones. On 919 calculated states, most of them outside that fit, it misses the free energy's thermal part by 12% on average (about 13-fold in a rate at 280 °C), and by far more with bulky ligands, so it's shifted to match a like calculated state where there is one. Every site is taken to cover 0.2 nm², to match the calculated one, to ignore its neighbours and to trap each molecule that strikes it while it's empty. Desorption follows from that by detailed balance. “At once” marks a constant over kT/h, about 10¹³ s⁻¹, where this theory fails and no spread is given. A reaction's rate is how fast an unreacted site is converted for good, if that were its only reaction. A product can fall back until its by-product leaves, or until a further step uses it up, which is assumed to take a second. Only the time that a site spends unreacted is counted, so a rate can exceed that step's. An H atom that splits off an arriving molecule on a metal is assumed not to return. The rate includes the wait for a molecule, so it can't exceed the collisions, and methods that all reach that limit may still differ on the barrier. Tunnelling, other conformers and a weakly bound molecule's free gliding are left out, so the spread isn't the whole error. These are single steps on an ideal face, and not rates of growth.", "celsius": [150, 250, 350], "pressures_Pa": {"precursor": 10}}, "surfaces": {"Cu(111)": {"is": "bare Cu(111)", "work_function_eV": {"r²SCAN+rVV10": 4.94}}, "fluorinated Si₃N₄": {"is": "amorphous Si₃N₄ with 4.3 F and 4.3 NH per nm²", "note": "This is one patch of 1.2 nm² of one glass, whose sites differ from each other and from other patches'. Its top has tetrahedra that share an edge, which may be unusually reactive.", "slab's_band_edges_from_the_vacuum_eV": {"r²SCAN+rVV10": {"highest_filled": -6.24, "lowest_empty": -2.17}, "HSE06-D3(BJ)": {"highest_filled": -6.92, "lowest_empty": -1.94}}}}, "precursor_on_the_clean_surfaces": {"Cu(111)": {"cell": "1.48 nm², 108 atoms before the gas, 3×3 k-points and 540 eV", "whole_molecule": {"held_by": "4 bonds between its Hf and the face's Cu and 2 bonds between its O and the face's Cu", "shortest_distances_Å": {"its Hf to the face's Cu": 2.94, "its O to the face's Cu": 2.05}, "its_most_stretched_bond": "Hf–O, by 10%", "bader_charge_of_the_bound_molecule_e": -0.1, "binding_energy_eV": {"r²SCAN+rVV10": -1.62, "rev-vdW-DF2": -0.87, "optB88-vdW": -1.29, "spread": "0.75 eV (46%)"}, "vibrations": "calculated", "desorption": {"log10_prefactor_per_second_at_250_C": 22.0, "log10_rate_constant_per_second": {"r²SCAN+rVV10": [2.8, 6.5, 8.9], "rev-vdW-DF2": [11.7, "at once", "at once"], "optB88-vdW": [6.7, 9.7, 11.6], "spread": [8.9, null, null]}}}, "fastest_reaction_by_r²SCAN+rVV10_at_250_C": {"equation": "Hf(OtBu)₄ → Hf(OtBu)₃* + OtBu*", "doubts": ["Some of these results are doubtful; see the notes after them."], "sort": "scission of its Hf–OtBu bond", "lengths_at_its_top_Å": {"Hf–O, parting": 3.09}, "bader_charge_of_the_gas's_atoms_at_its_end_e": -0.12, "barrier_eV": {"r²SCAN+rVV10": 0.59, "rev-vdW-DF2": 0.52, "optB88-vdW": 0.53, "spread": "0.07 eV (12%)"}, "top_eV": {"r²SCAN+rVV10": -1.03, "rev-vdW-DF2": -0.35, "optB88-vdW": -0.76, "spread": "0.68 eV (66%)"}, "reaction_energy_eV": {"r²SCAN+rVV10": -1.97, "rev-vdW-DF2": -1.26, "optB88-vdW": -1.66, "spread": "0.71 eV (36%)"}, "vibrations": "calculated", "log10_prefactor_per_second_at_250_C": 13.8, "notes_on_the_results": {"doubts": ["By r²SCAN+rVV10 at 250 °C its product mostly falls back, so its rate rests on the assumed further step, and would be higher if that is quicker, as when its parts move apart on the metal or one of them desorbs.", "On its path the molecule comes near its periodic image, so the values include that contact.", "Its reaction energy is that of a lower form of the product, to which no way was calculated."]}}, "log10_rate_of_the_fastest_reaction_per_site_per_second": {"r²SCAN+rVV10": [4.1, 3.0, 0.1], "rev-vdW-DF2": [-1.0, -3.8, -5.7], "optB88-vdW": [3.6, 0.0, -2.5], "spread": [5.1, 6.8, 5.8]}, "other_reactions": [{"equation": "Hf(OtBu)₄ → C₁₆H₃₅HfO₄* + H*, by C–H scission", "doubts": ["Some of these results are doubtful; see the notes after them."], "r²SCAN+rVV10": {"top_eV": -0.35, "reaction_energy_eV": -1.03}, "notes_on_the_results": {"doubts": ["Its reaction energy is that of a lower form of the product, to which no way was calculated."]}}]}, "fluorinated Si₃N₄": {"cell": "1.16 nm², 95 atoms before the gas, 1×1 k-points and 570 eV", "doubts": ["Some of these results are doubtful; see the notes after them."], "whole_molecule": {"held_by": "1 hydrogen bond between its O and the face's H", "shortest_distances_Å": {"its O to the face's H": 2.09}, "bader_charge_of_the_bound_molecule_e": 0.05, "binding_energy_eV": {"r²SCAN+rVV10": -1.26, "rev-vdW-DF2": -1.09, "optB88-vdW": -1.61, "HSE06-D3(BJ)": -1.38, "ωB97M-V": -1.41, "spread": "0.52 eV (41%)"}, "vibrations": "calculated", "desorption": {"log10_prefactor_per_second_at_250_C": 20.6, "log10_rate_constant_per_second": {"r²SCAN+rVV10": [6.9, 9.5, 11.3], "rev-vdW-DF2": [8.9, 11.1, 12.7], "optB88-vdW": [2.7, 6.2, 8.5], "HSE06-D3(BJ)": [5.4, 8.4, 10.3], "ωB97M-V": [5.1, 8.1, 10.1], "spread": [6.2, 4.9, 4.2]}}}, "fastest_reaction_by_r²SCAN+rVV10_at_250_C": {"equation": "N–H* + Hf(OtBu)₄ → N–Hf(OtBu)₃* + tBuOH", "doubts": ["Some of these results are doubtful; see the notes after them."], "sort": "exchange of its OtBu with the face's N–H", "lengths_at_its_top_Å": {"N–H, parting": 1.31, "H–O, forming": 1.21, "Hf–N, forming": 2.39}, "barrier_eV": {"r²SCAN+rVV10": 0.67, "rev-vdW-DF2": 0.75, "optB88-vdW": 0.72, "HSE06-D3(BJ)": 0.72, "ωB97M-V": 0.71, "spread": "0.08 eV (12%)"}, "top_eV": {"r²SCAN+rVV10": -0.58, "rev-vdW-DF2": -0.34, "optB88-vdW": -0.89, "HSE06-D3(BJ)": -0.65, "ωB97M-V": -0.7, "spread": "0.55 eV (95%)"}, "reaction_energy_with_the_by_product_in_the_gas_eV": {"r²SCAN+rVV10": -0.42, "rev-vdW-DF2": -0.28, "optB88-vdW": -0.65, "HSE06-D3(BJ)": -0.63, "ωB97M-V": -0.56, "spread": "0.37 eV (88%)"}, "desorption_barrier_of_the_by_product_eV": {"r²SCAN+rVV10": 0.79, "rev-vdW-DF2": 0.68, "optB88-vdW": 0.94, "HSE06-D3(BJ)": 0.74, "ωB97M-V": 0.91, "spread": "0.26 eV (33%)"}, "vibrations": "calculated", "log10_prefactor_per_second_at_250_C": 11.3, "notes_on_the_results": {"doubts": ["On its path the molecule comes near its periodic image, so the values include that contact."]}}, "log10_rate_of_the_fastest_reaction_per_site_per_second": {"r²SCAN+rVV10": [1.5, 0.1, -0.7], "rev-vdW-DF2": [-1.5, -2.3, -2.8], "optB88-vdW": [3.6, 3.0, 1.7], "HSE06-D3(BJ)": [2.3, 0.8, -0.2], "ωB97M-V": [2.8, 1.3, 0.2], "spread": [5.1, 5.3, 4.5]}, "other_reactions": [{"equation": "Hf(OtBu)₄ → Hf(OtBu)₃* + OtBu*, opening one of the face's Si–N bonds", "doubts": ["Some of these results are doubtful; see the notes after them."], "r²SCAN+rVV10": {"top_eV": -0.64, "reaction_energy_eV": -1.01}, "notes_on_the_results": {"doubts": ["At 250 °C its product mostly falls back.", "One of its bonds parts where no saddle was located, so its saddle is that of another stage.", "On its path the molecule comes near its periodic image, so the values include that contact."]}}, {"equation": "F* + Hf(OtBu)₄ → OtBu* + HfF(OtBu)₃", "doubts": ["Some of these results are doubtful; see the notes after them."], "r²SCAN+rVV10": {"top_eV": -0.03, "reaction_energy_with_the_by_product_in_the_gas_eV": -0.3}, "notes_on_the_results": {"doubts": ["On its path the molecule comes near its periodic image, so the values include that contact."]}}], "notes_on_the_results": {"doubts": ["The bound molecule comes within 2.3 Å of its periodic image, so its energy includes that contact."]}}}, "comparison": {"about": "These are calculated steps on ideal slabs, and no forecast of whether or where a film grows, even where the methods agree. A rule that we built on such steps called 22 of 50 published cases of selective deposition rightly (44%), where always saying “no selectivity” gets 25. What follows comes from the same states as the rates above. The precursor's uptake is how often an empty site gains it for at least a second. Where the bound molecule stays that long, every collision is assumed to count, less any that a calculated saddle before that state turns back. Otherwise it's the collisions times the chance of its likeliest reaction that leaves its central atom there. It has a range where a product can fall back or carry that atom off, or where the whole molecule, if it ignored its neighbours, would fill most sites but leaves within a second, as the further step that uses that state up takes a second or no time. Where r²SCAN+rVV10 has a by-product leave within that second, its calculated exit is the further step, and gives no range.", "log10_of_the_precursor's_uptake_on_Cu(111)_over_that_on_fluorinated Si₃N₄": {"r²SCAN+rVV10": [2.6, 2.9, "0.8 to 4.5"], "rev-vdW-DF2": [0.5, "-1.5 to 1.4", "-2.9 to 1.3"], "optB88-vdW": [-0.4, "-3.0 to 0.0", "-4.2 to 0.2"], "spread": [3.0, 5.9, 5.0]}, "at_250_C": "By r²SCAN+rVV10, on Cu(111) the precursor is taken up by reacting (Hf(OtBu)₄ → Hf(OtBu)₃* + OtBu*), at about 10^3 s⁻¹. On fluorinated Si₃N₄ the precursor is taken up by reacting (N–H* + Hf(OtBu)₄ → N–Hf(OtBu)₃* + tBuOH), at about 10^0 s⁻¹. Its calculated uptake is at least tenfold faster on Cu(111) by r²SCAN+rVV10, but left undecided between the two by rev-vdW-DF2 and optB88-vdW. It's over 1 s⁻¹ on both by r²SCAN+rVV10 and optB88-vdW."}, "run_times": {"about": "Measured hours of all the calculations that this pair draws on, most of which other records share. A card is a GPU.", "programs": ["dft", "dft", "PET-MAD-S 1.6.0", "dft-python", "simple-dftd3 1.7"], "r²SCAN+rVV10": {"core_hours": 2539.17}, "rev-vdW-DF2": {"core_hours": 104.37}, "optB88-vdW": {"core_hours": 139.97}, "HSE06-D3(BJ)": {"core_hours": 32.48}, "ωB97M-V": {"core_hours": 122.05}, "searches, and other runs": {"core_hours": 478.17, "card_hours": 0.12}}}